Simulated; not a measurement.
{"series": "Core levels after a step on bare W(110): MoL₆ dissociates at its bond to L", "what_changes": "the ligand L", "about": "These values are gathered from the members' own records, and the series may have further members that aren't given here. A pair of members is compared in the methods that have both. The methods disagree on it if two put it in opposite orders, each by more than any stated margin, and it's otherwise too close to tell if one is within that margin. Signs are counted likewise. A percentage is null where the mean size is within the margin. Agreement between methods doesn't show that they're right.", "quantities": [{"quantity": "Mo 3d5/2 binding energy from the Fermi level, in eV", "methods_and_checks": ["Plane-wave PAW DFT in VASP 6.6.1, as the difference of total energies with and without a core hole, corrected on a surface for the hole's periodic images. Each functional takes the same structure, which r²SCAN+rVV10 in our DFT code relaxed, mostly from a learned potential's proposal. Each element's binding energies are tied to one measured line, so the functionals' agreement on their size shows little, and it's their changes between members that test them. The runs have a frozen core, and on our test molecules r²SCAN's 2p shifts of Al, Si, P and S were on average 6 to 7% larger than all-electron PySCF's, by up to 0.6 eV, and some metals' were off by as large a share or more. A small shift whose initial- and final-state parts nearly cancel can be off by a larger one. A member with unlike atoms of an element gives the sort that its note names. Unless the quantity names an element, that atom can be of another element from one member to the next, as the one that binds comes first. Outside metals each face has its own zero, its vacuum level, so a change of binding energy between faces includes that of their potentials, and spectra wouldn't show it as it stands. Members can differ in their site and coverage, and their own records have the known errors."], "members": [{"member": "CO", "note": "", "r²SCAN": 227.62, "RPBE": 227.65, "PBEsol": 227.62}, {"member": "F", "note": "3d5/2 of Mo in F5Mo, bonded to 5 F, and to 2 W of the surface; its own record has a doubt; its sort is unchecked against measurements", "r²SCAN": 228.85, "RPBE": 228.8, "PBEsol": 228.81}], "agreement": {"margin": 0.1, "all methods": {"on_each_member's_sign": {"agree": 2, "disagree": 0}, "on_each_pair's_order": {"agree": 1, "disagree": 0}}, "RPBE against r²SCAN": {"on_each_member's_sign": {"agree": 2, "disagree": 0}, "on_each_pair's_order": {"agree": 1, "disagree": 0}, "mean_difference": -0.01, "mean_absolute_difference_as_percent_of_the_mean_size": 0.0, "mean_absolute_difference_in_changes_between_members_as_percent_of_their_mean_size": 6.5}, "PBEsol against r²SCAN": {"on_each_member's_sign": {"agree": 2, "disagree": 0}, "on_each_pair's_order": {"agree": 1, "disagree": 0}, "mean_difference": -0.02, "mean_absolute_difference_as_percent_of_the_mean_size": 0.0, "mean_absolute_difference_in_changes_between_members_as_percent_of_their_mean_size": 3.3}}}, {"quantity": "shift from the substrate's own line, of a surface atom that the species has changed, in eV", "methods_and_checks": ["Plane-wave PAW DFT in VASP 6.6.1, as the difference of total energies with and without a core hole, corrected on a surface for the hole's periodic images. Each functional takes the same structure, which r²SCAN+rVV10 in our DFT code relaxed, mostly from a learned potential's proposal. Each element's binding energies are tied to one measured line, so the functionals' agreement on their size shows little, and it's their changes between members that test them. The runs have a frozen core, and on our test molecules r²SCAN's 2p shifts of Al, Si, P and S were on average 6 to 7% larger than all-electron PySCF's, by up to 0.6 eV, and some metals' were off by as large a share or more. A small shift whose initial- and final-state parts nearly cancel can be off by a larger one. A member with unlike atoms of an element gives the sort that its note names. Unless the quantity names an element, that atom can be of another element from one member to the next, as the one that binds comes first. Outside metals each face has its own zero, its vacuum level, so a change of binding energy between faces includes that of their potentials, and spectra wouldn't show it as it stands. Members can differ in their site and coverage, and their own records have the known errors."], "members": [{"member": "CO", "note": "4f7/2 of surface W bonded to 10 W, and to O and C of the species; its sort is unchecked against measurements", "r²SCAN": 0.05, "RPBE": 0.04, "PBEsol": 0.05}, {"member": "F", "note": "4f7/2 of surface W bonded to 10 W, and to F of the species; its own record has a doubt; its sort is unchecked against measurements", "r²SCAN": 0.03, "RPBE": 0.03, "PBEsol": 0.04}], "agreement": {"margin": 0.1, "all methods": {"on_each_member's_sign": {"agree": 0, "disagree": 0, "too_close_to_tell": 2}, "on_each_pair's_order": {"agree": 0, "disagree": 0, "too_close_to_tell": 1}}, "RPBE against r²SCAN": {"on_each_member's_sign": {"agree": 0, "disagree": 0, "too_close_to_tell": 2}, "on_each_pair's_order": {"agree": 0, "disagree": 0, "too_close_to_tell": 1}, "mean_difference": -0.005, "mean_absolute_difference_as_percent_of_the_mean_size": null, "mean_absolute_difference_in_changes_between_members_as_percent_of_their_mean_size": null}, "PBEsol against r²SCAN": {"on_each_member's_sign": {"agree": 0, "disagree": 0, "too_close_to_tell": 2}, "on_each_pair's_order": {"agree": 0, "disagree": 0, "too_close_to_tell": 1}, "mean_difference": 0.005, "mean_absolute_difference_as_percent_of_the_mean_size": null, "mean_absolute_difference_in_changes_between_members_as_percent_of_their_mean_size": null}}}]}